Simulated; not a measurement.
{"formula": "MgIr2O6", "space_group": "P4_2/mnm", "property": "electric field gradients and quadrupole couplings", "method": {"name": "r²SCAN", "program": "dft", "known_error": "These runs use the DFT code's usual PAW data, as the ground state did."}, "notes": ["The gradients are for atoms at rest. Vzz is the tensor's principal value of largest size. A coupling is the size of eQVzz/h, for the isotope's tabulated quadrupole moment Q (Stone, IAEA, INDC(NDS)-0833, 2021). A site's number counts its element's sites in the structure's order.", "Spin–orbit coupling is left out, which can move the gradients at and beside Ir. In our tests it moved some heavy elements' by next to nothing, and Bi's in Bi₂Se₃ by over half.", "The gradients are those of the magnetic state, whose order, uneven filling of the orbitals or slight distortion can give a site a gradient or an asymmetry that the structure's symmetry forbids. Where it makes a site's atoms differ, the largest is given. An NQR line leaves out the hyperfine field of that order, which would split it.", "The gradient at Ir depends on how its open d shell is filled, which spin–orbit coupling, left out here, can change. In our tests on four salts of Fe with nearly degenerate d orbitals, the splittings were mostly 1.6 to 3 times too large.", "The remaining notes are on the crystal's structure and ground state.", "Without a U, r²SCAN can turn an insulating oxide or halide with moments into a metal.", "The magnetic orders were compared without spin–orbit coupling, which is strong on Ir, and can change which is lowest.", "r²SCAN can give a metal moments that are too large, or that the real one lacks, and can choose the wrong order."], "caution": "Some of these results are doubtful; see the notes after them.", "structure": {"cell": {"a": 4.519, "c": 9.289}, "sites": [["Mg", "2a", 0, 0, 0], ["Ir", "4e", 0, 0, 0.3318], ["O", "4f", 0.3137, 0.3137, 0], ["O", "8j", 0.3008, 0.3008, 0.3306]], "relaxed_in": "r²SCAN", "starting_structure": "a guess, made by putting other elements into another crystal's structure, and relaxing or resizing it with learned potentials"}, "values": {"sites": {"Mg": {"Vzz_1e21_V_per_m2": 1.01, "asymmetry": 0.09, "isotope": "25Mg", "quadrupole_coupling_size_MHz": 4.84, "highest_NQR_line_MHz": 1.45}, "Ir": {"Vzz_1e21_V_per_m2": -18.9, "asymmetry": 0.92, "Vzz_axis": "along c", "isotope": "191Ir", "quadrupole_coupling_size_MHz": 374, "highest_NQR_line_MHz": 211}, "O1": {"Vzz_1e21_V_per_m2": 7.18, "asymmetry": 0.25, "isotope": "17O", "quadrupole_coupling_size_MHz": 4.45, "highest_NQR_line_MHz": 1.32}, "O2": {"Vzz_1e21_V_per_m2": 8.37, "asymmetry": 0.28, "isotope": "17O", "quadrupole_coupling_size_MHz": 5.18, "highest_NQR_line_MHz": 1.53}}}, "ground_state": {"method": "r²SCAN", "program": "dft", "energy_above_hull_meV_per_atom": 0, "magnetic_order": "antiferromagnetic"}, "notes_on_the_results": {"notes": ["By Löwdin's projections in the DFT code, Ir's d orbitals hold 6.79 electrons, and dxy + dx²−y² − (dxz + dyz)/2 − dz² is −0.10, with z along the axis of Vzz. These counts move charge from anions to cations, so they compare only between sites with like neighbours, and to about 0.03 electron. A positive imbalance makes Vzz more positive, but uneven p orbitals, which aren't counted, often outweigh it.", "The gradient at Ir is less sure than the known error says.", "At Mg, O1 and O2, a coarser mesh of k-points may change the gradient by up to a quarter, or by 0.04 × 10²¹ V/m² where it is small.", "Where the asymmetry is near 1, Vzz's sign and axis say little.", "The remaining notes are on the crystal's structure and ground state.", "By the formula's charges, its Ir has four 5d electrons, and in an octahedron spin–orbit coupling usually leaves such an ion with no moment (J = 0). So the real crystal may well have no moments on Ir, and no order of them. In our tests K₂OsBr₆ and Ba₂YIrO₆ kept their moments even with the coupling, though both are really non-magnetic (Warzanowski et al., doi:10.1103/PhysRevB.108.125120, 2023; and Hammerath et al., arXiv:1707.06027, 2017)."]}, "run_times": {"this_property": ["r²SCAN single point with electric field gradients (18 atoms, 968 k-points, spin-polarised): 4.7 min on 4 vCPUs (Intel Xeon).", "r²SCAN single point with electric field gradients on a coarser k-mesh as a check (18 atoms, 486 k-points, spin-polarised): 2.5 min on 4 vCPUs (Intel Xeon).", "r²SCAN single point (18 atoms, 486 k-points, spin-polarised): 61 s on 16 vCPUs (AMD EPYC).", "Together these used 45 vCPU-minutes."]}}